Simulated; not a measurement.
{"host": "amorphous TaB₂", "what": "The cells of an amorphous conductor, as hosts for diffusing guests.", "lab_check": "Only four hosts' densities were compared with measured ones, and with no pass mark. The main method's was 3% under that of Ta–Si–N (from Pokela et al.'s atomic density, 1991), 7% over that of Ni–P (Ogi et al., 2002), 0.2% under that of CuZr (as quoted in arXiv:2508.11989), and 3% under that of Pd₄Si (as quoted by Rodríguez et al., 2022).", "method": "Plane-wave PAW r²SCAN, with a Gaussian smearing of 0.1 eV. The lattices and values are on a shifted 2×2×2 mesh, and the atoms were last relaxed at the one k-point (¼, ¼, ¼). PBEsol's and RPBE's densities only scale those cells to the same pressure. The states at the Fermi level are a mean over 0.5 eV, of both spins. Neighbours lie within 0.45 Å of the sum of the two covalent radii.", "cells": "3 periodic cells with no surface, chosen from four or five for a low energy and no strong Bragg peak, though so small a cell can be partly ordered or demixed. Learned potentials quenched them from the melt (NEP89, under 1 GPa, at about 40 K/ps). The learned PET-MAD-S 1.6 annealed each briefly and kept whichever of 520 or more local disturbances, swaps of unlike atoms among them, lowered it, and r²SCAN relaxed it to about zero stress. Such a glass can still settle further, and a deposited film can be more porous, less pure or crystalline.", "atoms_in_a_cell": {"B": 80, "Ta": 40}, "in_r²SCAN_without_spin": {"density_g_cm3": 11.28, "one_cell's_rough_bulk_modulus_GPa": 250, "states_at_the_Fermi_level_per_eV_and_atom": 0.24, "mean_Bader_charges_e": {"B": -0.72, "Ta": 1.44}}, "density_g_cm3": {"r²SCAN": 11.28, "PBEsol": 11.41, "RPBE": 11.0}, "neighbours_in_r²SCAN": {"B around B": {"count": 2.96, "mean_Å": 1.78}, "Ta around B": {"count": 5.08, "mean_Å": 2.45}, "B around Ta": {"count": 10.17, "mean_Å": 2.45}, "Ta around Ta": {"count": 7.32, "mean_Å": 3.17}}, "cells_in_r²SCAN_Å": [{"lattice": [[10.712, -0.034, 0.138], [-0.034, 10.68, -0.093], [0.136, -0.093, 10.454]], "atoms": "B 7.07 1.89 10.17; B 6.42 5.65 0.16; B 6.44 3.19 5.81; B 8.81 9.46 1.47; B 7.40 10.23 7.74; B 2.98 1.88 6.39; B 0.96 6.06 9.61; B 3.76 9.91 5.12; B 10.02 5.83 10.08; B 2.17 1.28 2.45; B 4.03 9.89 9.33; B 8.56 9.29 8.64; B 2.67 10.04 8.22; B 9.16 0.42 1.05; B 1.85 9.09 1.27; B 7.00 1.66 8.48; B 0.88 5.55 6.56; B 0.97 9.36 8.18; B 10.47 8.01 5.48; B 8.05 3.71 5.28; B 3.74 7.44 7.05; B 2.23 4.68 7.17; B 8.01 10.04 5.04; B 7.28 9.05 2.07; B 1.03 6.17 1.74; B 7.89 6.11 7.73; B 5.99 2.43 7.33; B 3.69 2.44 10.28; B 7.59 2.81 2.43; B 7.28 5.22 9.08; B 9.77 3.48 4.65; B 0.25 9.60 4.50; B 9.96 2.34 7.21; B 10.24 6.57 2.48; B 1.60 5.98 8.05; B 3.39 5.91 7.57; B 6.83 6.51 3.13; B 10.21 9.74 9.10; B 3.27 8.53 4.29; B 2.83 4.18 4.16; B 4.07 3.78 0.88; B 1.95 6.55 0.41; B 3.82 7.55 3.03; B 9.96 6.68 4.24; B 3.15 0.13 6.63; B 5.85 10.02 2.01; B 4.71 5.43 0.34; B 2.19 2.40 9.35; B 6.16 0.66 7.33; B 9.67 0.13 4.71; B 0.69 2.13 3.06; B 8.01 1.76 1.02; B 8.07 6.84 4.50; B 0.69 1.76 9.96; B 2.25 2.70 3.50; B 5.41 7.32 6.24; B 10.76 0.08 10.55; B 9.05 5.33 8.75; B 5.07 6.33 3.40; B 3.07 7.84 1.43; B 10.30 3.01 0.34; B 0.74 6.65 5.26; B 6.85 8.80 8.74; B 4.75 9.96 0.47; B 6.70 10.21 6.05; B 5.40 8.81 9.66; B 5.36 3.32 4.39; B 9.12 6.27 1.20; B 3.64 6.78 0.15; B 10.23 3.78 1.81; B 2.42 3.01 7.70; B 10.46 1.33 5.90; B 5.89 2.22 3.18; B 5.51 0.56 3.22; B 4.47 4.76 4.05; B 9.98 1.74 4.06; B 8.48 2.64 3.94; B 3.32 2.61 4.82; B 4.14 8.27 5.65; B 7.43 6.16 1.50; Ta 0.23 3.91 8.62; Ta 5.70 3.56 9.53; Ta 2.40 0.43 0.19; Ta 5.06 1.16 5.36; Ta 1.65 3.12 1.17; Ta 6.38 5.47 5.20; Ta 4.99 9.39 7.37; Ta 8.03 1.44 6.11; Ta 3.02 4.71 9.47; Ta 9.07 8.67 3.63; Ta 8.29 4.08 0.34; Ta 10.68 7.96 0.62; Ta 1.17 1.01 7.72; Ta 0.70 4.84 3.45; Ta 5.14 1.56 1.16; Ta 1.14 3.27 5.73; Ta 7.87 0.59 3.04; Ta 10.44 7.29 8.05; Ta 1.90 8.79 6.17; Ta 9.85 9.91 6.76; Ta 8.01 3.63 7.68; Ta 8.12 7.24 9.89; Ta 1.90 0.62 4.70; Ta 8.60 4.91 3.17; Ta 4.29 3.86 6.55; Ta 7.08 10.28 0.07; Ta 3.16 5.53 2.12; Ta 5.86 4.41 2.22; Ta 9.42 5.38 6.07; Ta 5.38 6.63 8.71; Ta 4.11 1.39 8.32; Ta 9.21 1.23 9.32; Ta 0.21 10.56 2.26; Ta 2.57 7.84 9.00; Ta 3.15 6.30 5.10; Ta 1.34 7.91 3.29; Ta 3.57 9.93 2.53; Ta 6.04 8.83 4.19; Ta 7.66 8.01 6.61; Ta 5.48 7.62 1.30"}, {"lattice": [[10.816, 0.023, 0.019], [0.032, 10.296, -0.367], [0.025, -0.364, 10.629]], "atoms": "B 6.45 2.89 10.12; B 7.13 8.47 6.16; B 2.06 7.59 2.49; B 5.84 6.83 1.02; B 1.11 10.11 1.48; B 8.74 2.15 3.33; B 2.70 0.13 1.68; B 8.04 8.91 -0.15; B 7.81 3.27 9.11; B 3.32 1.65 1.06; B 9.16 2.18 9.08; B 3.63 -0.21 9.00; B 10.38 8.38 4.28; B 1.08 3.89 8.70; B 9.60 5.61 10.35; B 1.51 4.13 1.36; B 5.06 0.26 8.02; B 8.22 9.28 1.58; B 4.92 1.81 7.34; B 3.71 0.07 0.17; B 7.80 1.82 6.23; B 7.08 7.48 9.54; B 9.71 8.35 2.45; B 3.38 7.39 7.08; B 0.94 4.38 3.04; B 8.06 6.48 8.26; B 10.75 8.20 7.46; B 4.76 5.29 1.02; B 7.81 6.49 3.96; B 4.88 4.79 8.74; B 1.57 2.67 5.64; B 5.21 3.96 5.75; B 9.55 7.03 3.59; B 2.38 2.93 0.45; B 0.65 8.62 2.25; B 3.63 5.80 7.96; B 4.40 8.90 7.65; B 10.72 0.93 1.20; B 0.40 5.32 9.62; B 6.47 1.72 0.42; B 6.78 6.91 5.38; B 10.71 9.71 8.36; B 8.70 7.00 9.87; B 6.14 2.52 6.46; B 2.64 1.21 8.23; B 6.39 5.26 1.57; B 2.37 7.57 5.61; B 0.81 1.10 5.28; B 9.29 0.52 8.49; B 5.10 3.99 10.19; B 8.20 0.95 4.65; B 9.42 4.90 1.12; B 4.38 0.03 4.05; B 9.88 2.18 2.03; B 0.97 8.30 8.97; B 10.60 3.89 1.94; B 2.05 2.49 9.33; B 4.14 6.81 0.53; B 1.57 4.53 5.75; B 2.04 3.85 4.26; B 9.07 1.78 7.33; B 5.49 7.21 10.16; B 10.60 4.93 5.98; B 6.62 8.63 2.11; B 0.59 8.07 5.76; B 2.52 7.24 0.83; B 4.88 4.93 7.12; B 8.91 4.56 5.95; B 3.12 7.30 3.87; B 3.63 0.22 5.59; B 5.13 4.48 4.02; B 5.71 9.17 3.48; B 5.00 0.98 1.08; B 6.26 9.34 7.32; B 2.46 1.27 6.31; B 0.73 3.76 6.96; B 1.27 6.88 10.06; B 6.90 4.93 3.18; B 3.94 1.05 2.65; B 7.63 5.31 5.15; Ta 9.65 4.37 8.21; Ta 3.61 5.61 5.46; Ta 7.07 1.31 8.40; Ta 10.78 3.07 -0.04; Ta 2.82 4.78 10.15; Ta 5.52 6.75 3.26; Ta 0.46 1.67 7.84; Ta 7.85 3.41 1.51; Ta 8.19 6.83 1.65; Ta 1.86 9.33 4.10; Ta 6.10 0.37 5.71; Ta 7.13 5.19 9.98; Ta 1.62 2.13 2.53; Ta 4.61 8.39 5.37; Ta 3.34 7.76 9.39; Ta 6.72 0.71 2.68; Ta 9.98 9.96 5.94; Ta 9.88 2.56 5.45; Ta 5.92 9.45 9.69; Ta 4.36 8.92 1.60; Ta 3.07 3.44 7.41; Ta 1.60 0.25 10.24; Ta 3.05 5.27 2.59; Ta 8.65 0.87 0.24; Ta 3.96 2.34 4.59; Ta 7.96 8.79 4.01; Ta 0.41 6.28 1.39; Ta 6.98 3.06 4.46; Ta 10.13 0.27 3.38; Ta 7.02 4.57 7.16; Ta 10.32 8.86 0.25; Ta 1.33 6.19 7.59; Ta 9.25 6.90 6.07; Ta 2.03 9.36 7.07; Ta 9.37 4.80 3.64; Ta 8.46 8.75 8.22; Ta 4.35 1.86 9.70; Ta 5.07 3.21 1.89; Ta 0.92 6.29 4.37; Ta 5.74 7.02 7.74"}, {"lattice": [[10.589, 0.145, 0.142], [0.145, 10.899, -0.153], [0.143, -0.155, 10.425]], "atoms": "B 8.54 6.07 1.01; B 0.17 5.41 3.87; B 3.32 6.39 9.54; B 7.48 8.42 3.30; B 5.85 3.76 2.71; B 5.69 7.88 3.69; B 6.92 3.54 0.11; B 10.34 0.27 1.56; B 8.93 1.30 7.04; B 2.64 7.57 3.17; B 9.11 10.25 0.66; B 7.95 8.72 6.37; B 7.73 1.23 4.52; B 0.48 4.54 0.43; B 8.30 4.36 0.41; B 0.20 5.56 7.55; B 3.92 4.20 6.25; B 7.91 6.96 7.28; B 9.94 8.70 0.13; B 1.38 0.02 5.94; B 8.60 8.74 4.73; B 5.89 3.58 9.40; B 9.91 3.47 10.33; B 1.42 9.68 7.09; B 2.11 4.23 0.11; B 6.26 1.63 5.25; B 4.36 3.03 2.06; B 3.96 7.74 6.41; B 2.41 9.56 10.29; B 0.82 2.31 3.05; B 1.63 0.30 7.64; B 2.28 10.55 4.30; B 8.87 5.55 4.26; B 2.89 4.80 9.13; B 1.07 8.53 -0.08; B 4.48 4.96 2.78; B 7.74 2.18 6.28; B 0.43 8.41 7.42; B 8.38 2.12 3.08; B 3.19 2.86 0.66; B 5.68 4.96 4.05; B 7.37 3.40 2.02; B 8.32 5.23 7.52; B 5.61 4.88 5.79; B 0.55 3.68 4.07; B 8.96 0.79 8.68; B 3.17 6.13 2.42; B 0.52 7.54 1.14; B 4.64 2.62 10.02; B 9.26 6.45 8.40; B 4.59 1.54 0.95; B 1.27 1.49 8.71; B 2.72 6.69 6.52; B 1.72 6.17 3.60; B 4.65 0.97 7.80; B 3.12 3.95 7.69; B 10.27 6.18 1.02; B 5.07 10.32 8.44; B 3.06 10.15 1.28; B 6.53 8.15 9.67; B 10.00 1.67 2.62; B 4.34 0.61 4.45; B 5.62 7.35 0.61; B 5.58 8.21 2.05; B 9.81 4.43 6.95; B 4.84 1.11 6.05; B 1.90 2.61 4.41; B 5.00 8.26 5.20; B 6.58 9.84 2.41; B 9.83 4.43 5.18; B 9.34 6.86 10.10; B 7.44 10.73 1.03; B 6.63 5.67 7.08; B 6.62 9.77 9.02; B 1.45 0.08 1.06; B 10.29 8.99 4.41; B 4.87 7.26 9.52; B 0.50 10.45 4.40; B 1.21 6.86 7.16; B 10.20 1.94 9.35; Ta 7.05 6.78 5.06; Ta 5.67 2.98 7.15; Ta 6.67 6.05 2.34; Ta 2.68 2.00 6.68; Ta 8.35 3.10 8.51; Ta 0.95 3.65 8.52; Ta 1.68 4.75 5.77; Ta 2.75 8.30 8.40; Ta 6.30 1.17 9.79; Ta 4.44 5.79 7.72; Ta 9.61 4.18 2.37; Ta 0.44 10.38 9.29; Ta 3.15 7.85 0.91; Ta 7.17 5.89 9.45; Ta 9.53 7.33 3.00; Ta 1.81 8.33 5.23; Ta 9.80 10.17 6.38; Ta 4.36 5.11 0.47; Ta 8.94 10.56 3.09; Ta 5.20 9.93 0.51; Ta 3.81 10.10 6.33; Ta 2.95 1.21 2.56; Ta 1.22 9.34 2.51; Ta 4.35 3.03 4.44; Ta 6.90 0.21 7.32; Ta 9.81 6.92 6.01; Ta 2.24 4.10 2.53; Ta 9.90 2.04 5.04; Ta 6.11 1.32 2.70; Ta 7.42 3.65 4.56; Ta 3.21 0.64 9.75; Ta 3.88 6.20 4.64; Ta 8.68 8.71 8.61; Ta 6.52 9.99 4.78; Ta 5.91 8.24 7.46; Ta 8.55 1.74 0.75; Ta 0.87 2.21 0.66; Ta 1.04 6.29 9.48; Ta 7.78 8.40 1.01; Ta 4.09 9.50 3.30"}], "run_times": ["r²SCAN relaxations of a host's cell, and its pressures in PBEsol and RPBE, in the DFT code, 4 runs (120 atoms): 44 to 68 s each on one H200.", "a search for open vacancies on the learned potential PET-MAD-S 1.6, 3 runs (120 atoms): 1,993 to 2,156 s each on 8 vCPUs (AMD EPYC).", "a search for paths on the learned potential PET-MAD-S 1.6, 3 runs (119 atoms): 2,352 to 2,611 s each on 4 vCPUs (AMD EPYC).", "r²SCAN relaxations and elastic bands in the DFT code, for a hop into a vacancy, 12 runs (119 atoms): 23 to 75 s each on one H200.", "searches for lower electronic states, and single points in r²SCAN, PBEsol and RPBE, in the DFT code, 3 runs (120 atoms): 27 to 29 s each on one H200.", "r²SCAN relaxations at two volumes in the DFT code (120 atoms): 17 s on one H100."]}